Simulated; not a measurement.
{"formula": "Ca3Nd2PuN6", "space_group": "C2/m", "property": "relaxed structure and formation energy", "method": {"name": "r²SCAN", "program": "our DFT code", "known_error": "On compounds of Pa to Cm in our tests, with or without rVV10, it missed over 50 measured formation enthalpies by 0.07 to 0.08 eV per atom and 147 volumes by 2.2% on average."}, "notes": ["A learned potential took the relaxation's first steps, and DFT finished it. No distortion of lower symmetry was looked for, except any that an order of spins or orbitals brings, so the crystal may be unstable against one.", "The hull is built from a list of measured and predicted phases of these elements, in the same method. Most of those were relaxed by a learned potential and then loosely by DFT, which in a few left the potential's cell as it was.", "The density takes Pu's mass number as 244.", "A label such as Ca1 counts that element's sites, in the structure's order.", "Our list of phases has no other structure of this formula, so none was compared.", "Nd is calculated as trivalent, with its 4f electrons held in the core, so their moment and levels are left out. Its PAW file is pslibrary's, regenerated with an added f projector that was set by agreement with VASP.", "Holding 4f in the core leaves false steps in formation energy from one lanthanide to the next. The energy above the hull mostly cancels these steps. A frozen 4f shell overstates the lanthanides' contraction. In our r²SCAN tests against measured cells, insulators' volumes were typically 2% too large with Pr or Nd and 1 to 2% too small with Dy to Tm, against 0.5% too large with Y, La or Lu.", "A partly filled 5f shell has several states in r²SCAN, and a calculation can end in one that is up to 0.1 eV per atom above the lowest, with another gap and another ranking of the magnetic orders.", "The moments on plutonium are the spins alone, without the orbital moment, which opposes the spin and is usually as large or larger. The real moments on plutonium, and their order, may be quite different, or they may vanish.", "Plutonium has no stable isotope, so this crystal is radioactive.", "r²SCAN can choose the wrong magnetic order, or give one to a crystal that really has none."], "caution": "Some of these results are doubtful; see the notes after them.", "structure": {"cell": {"a": 6.135, "b": 10.666, "c": 6.077, "beta": 109.77}, "sites": [["Ca", "2a", 0, 0, 0], ["Ca", "4g", 0, 0.3344, 0], ["Nd", "4h", 0, 0.1699, 0.5], ["Pu", "2d", 0, 0.5, 0.5], ["N", "4i", 0.2874, 0, 0.71], ["N", "8j", 0.2297, 0.3472, 0.7314]], "relaxed_in": "r²SCAN", "before_relaxation": {"source": "a calculated one from the Alexandria database", "space_group": "C2/m", "cell": {"a": 6.166, "b": 10.692, "c": 6.098, "beta": 109.83}, "sites": [["Ca", "2a", 0, 0, 0], ["Ca", "4g", 0, 0.3376, 0], ["Nd", "4h", 0, 0.1679, 0.5], ["Pu", "2d", 0, 0.5, 0.5], ["N", "4i", 0.2788, 0, 0.714], ["N", "8j", 0.225, 0.3501, 0.7259]]}}, "values": {"formation_energy_eV_per_atom": -1.349, "energy_above_hull_meV_per_atom": 27, "band_gap_eV": 0.42, "gap_is_direct": false, "least_direct_gap_eV": 0.69, "density_g_per_cm3": 6.54, "volume_Å3_per_atom": 15.59, "magnetic_order_without_4f_moments": "ferromagnetic", "kind_of_order_is_decided_in_this_method": false, "net_moment_without_4f_moments_μB_per_formula_unit": 2.0, "dimensions_of_bonding": 3, "is_polar": false, "nearest_neighbours_Å": {"Pu–N": 2.11, "Ca–N": 2.49, "Nd–N": 2.49}, "neighbours": {"Ca1": "6 N (4 at 2.50 and 2 at 2.88 Å) [CaN₆ octahedron, uneven bonds, angles 81 to 99°]", "Ca2": "6 N (2 at 2.49, 2 at 2.52 and 2 at 2.71 Å) [CaN₆ octahedron, angles 77 to 98°]", "Nd": "6 N (2 at 2.49, 2 at 2.52 and 2 at 2.55 Å), 6 Ca (4 at 3.51 and 2 at 3.54 Å), 3 Nd (2 at 3.51 and 1 at 3.62 Å) and 3 Pu (1 at 3.52 and 2 at 3.56 Å) [NdN₆ octahedron, angles 76 to 98°]", "Pu": "6 N (2 at 2.11 and 4 at 2.30 Å), 6 Ca at 3.51 Å and 6 Nd (2 at 3.52 and 4 at 3.56 Å) [PuN₆ octahedron]", "N1": "1 Pu at 2.11 Å, 3 Ca (2 at 2.52 and 1 at 2.88 Å) and 2 Nd at 2.55 Å", "N2": "1 Pu at 2.30 Å, 2 Nd at 2.49 and 2.52 Å and 3 Ca (1 at 2.49, 1 at 2.50 and 1 at 2.71 Å)"}, "shortest_distances_of_other_pairs_Å": {"Ca–Ca": 3.53}, "lowest_mixture_of_other_formulas": [{"formula": "Ca3PuN4", "space_group": "I4/mmm", "share_of_atoms": 0.667, "formation_energy_eV_per_atom": -1.268, "structure_is_by_analogy": true}, {"formula": "NdN", "space_group": "Fm-3m", "share_of_atoms": 0.333, "formation_energy_eV_per_atom": -1.59, "structure_is_from": "the Materials Project"}], "energy_above_that_mixture_meV_per_atom": 27}, "notes_on_the_results": {"notes": ["Through its 6 N, each Ca shares edges with 6 Ca, 4 Nd and 2 Pu, and corners with 4 Nd and 2 Pu. Through its 6 N, Nd shares edges with 6 Ca, 3 Nd and 3 Pu, and corners with 6 Ca. Through its 6 N, Pu shares edges with 6 Ca and 6 Nd, and corners with 6 Ca.", "The formation energy is relative to fcc Ca, double hcp Nd, distorted δ-Pu (not its usual form, antiferromagnetic in r²SCAN, unlike the real metal) and N₂ molecules.", "The magnetic order is undecided, since the lowest states are too close to rank with confidence.", "The gap depends on the order: in r²SCAN and on the same k-points, another state, with opposed spins and no net moment, has a gap that is 0.09 eV wider.", "The band gap is indirect, from a point near k = (0.66, 0, −0.4) to a point near k = (0, 0.31, 0). Both edges of the gap belong to the majority spin. The least direct gap within one spin lies at the zone-boundary point k = (0.5, 0.5, −0.5). r²SCAN puts the filled 5f levels of plutonium too high and the empty ones too low, so the real gap may be much wider than r²SCAN's. Spin–orbit coupling, which is left out, splits the 5f bands of plutonium, and may change the band gap markedly. Here k is in the reciprocal axes of the conventional cell.", "Its bands and formation energy have no values with spin–orbit coupling, since VASP, which has to add it for this crystal, doesn't find our DFT code's gap, or its lack of one."]}, "run_times": {"relaxation_and_ground_state": ["The learned potential PET-OMat, first guess at the structure, which DFT may not use (12 atoms): 11 s on 4 vCPUs (AMD EPYC).", "Our DFT code, r²SCAN single point, 3 runs (12 atoms): from 13 s (4×4×4 k-mesh, light settings) to 90 s (60 k-points, spin-polarised) on 4 vCPUs (Intel Xeon), summing to 2.8 min.", "Our DFT code, r²SCAN single point, 18 runs (spin-polarised): from 16 s (12 atoms, 6×6×6 k-mesh) to 7.4 min (48 atoms, 16 k-points, light settings) on 16 vCPUs, summing to 27 min.", "Our DFT code, r²SCAN relaxation (12 atoms, 5×5×5 k-mesh, spin-polarised, 12 steps): 67 s on 16 vCPUs (AMD EPYC).", "Our DFT code, r²SCAN single point with band energies, 2 runs (12 atoms, 288 k-points, spin-polarised): 48 s (bands at 67 k-points) and 89 s (bands at 214 k-points) on 16 vCPUs (Intel Xeon)."]}}